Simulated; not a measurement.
{"material": "amorphous Tb₀.₈Ge₀.₂O₁.₁₆N₀.₂₉ on 4H-SiC", "family": "amorphous insulators on GaN and silicon carbide", "design": {"channel": "4H-SiC", "host": "Tb", "guest": "Ge", "share": 0.2, "nitrogen": 0.2}, "what": "one periodic stack of amorphous Tb₀.₈Ge₀.₂O₁.₁₆N₀.₂₉ and 4H-SiC(0001), with two interfaces", "formula": "Tb32C120Ge8H24N14O55Si120", "method": "Quenched from the melt with the learned potential PET-MAD, and partly relaxed in r²SCAN (our DFT code) with the channel's inner planes held. The barriers use this stack's line-up, HSE06 edges for the channel, and dielectric-dependent PBE0 edges for the vibrating glass. The channel is two mirrored halves, whose backs are capped with hydrogen and face each other across a gap.", "check_against_measurements": {"summary": "Barriers for holes were compared with 18 photoemission values from three groups, mostly of simple oxides on GaN. A change of insulator within one group's values was 0.63 eV off, against 1.03 eV for predicting no change, but among the metal oxides alone it was hardly better than predicting no change. Barriers for electrons failed the same check (1.6 eV off, no better than no change), and oxynitrides, the interface's own dipole and the other properties are unchecked.", "properties": {"barrier for holes": {"bar": "missed, with an error in a change of 0.63 eV, where 0.5 was allowed and predicting no change gives 1.03", "least_change_taken_as_resolved": "0.65 eV"}}, "failed": {"barrier for electrons": "an error in a change of 1.63 eV, against a bar of 0.50 and 1.60 for predicting no change"}}, "known_limit": "Against 12 measured cases on GaN and SiC, ten of this method's conduction edges were within about 0.8 eV, as often high as low. MgO's was about 3 eV too low, and that of an oxide of Al and Ti 1.5 eV too high. So a change in the barrier for electrons between insulators was no better than predicting none. Where our DFT code holds a lanthanide's 4f shell in the core, it uses pslibrary's PAW files with an added f projector. That projector was set by agreement with VASP, so a repeat in VASP isn't wholly independent.", "caveats": ["The learned potential treated Tb as Y. DFT has Tb with its 4f shell in the core, so the edges leave out any 4f levels.", "By our own rule, a cell is partly crystallised if its cations' strongest Bragg peak is over half a perfect crystal's. Glassy ones have 0.15 to 0.4 of it, and some lie between.", "The hybrid's gaps of these glasses can miss those of real films by about 2 eV either way. Silica's is 9.9 eV against a measured 8.9 (Afanas'ev and Stesmans, 2000), and MgO's barriers on GaN are 2.3 eV for holes and 0.1 for electrons, against a measured 1.2 and 2.8 (Supardan and colleagues, 2019)."], "quench_ps": 13.8, "partly_crystallised": false, "strongest_bragg_peak_of_the_cations": 0.235, "barriers_ev": {"electrons": null, "holes": null}, "r2scan_gap_at_one_k_point_ev": 0.075, "largest_force_left_ev_angstrom": 0.08, "structure_from_learned_potential": {"lattice_angstrom": [[9.228, 5.328, 0.0], [-9.228, 5.328, 0.0], [0.0, 0.0, 46.109]], "sites_fractional": [["Si", 0.0009, 0.4998, 0.5949], ["Si", 0.1687, 0.8361, 0.5951], ["Si", 0.0034, 0.0078, 0.5982], ["Si", 0.1637, 0.3328, 0.5927], ["Si", 0.335, 0.6717, 0.5925], ["Si", 0.3394, 0.1734, 0.5945], ["Si", 0.4975, 0.5023, 0.5972], ["Si", 0.6656, 0.8366, 0.5972], ["Si", 0.5008, 0.0025, 0.5932], ["Si", 0.6685, 0.3411, 0.5956], ["Si", 0.8356, 0.6702, 0.5967], ["Si", 0.8269, 0.1679, 0.5947], ["C", 0.1661, 0.669, 0.5802], ["C", 0.3335, 0.002, 0.5804], ["C", 0.1684, 0.1682, 0.5806], ["C", 0.3321, 0.5018, 0.5803], ["C", 0.5032, 0.8367, 0.5799], ["C", 0.5023, 0.3397, 0.5805], ["C", 0.6676, 0.67, 0.5826], ["C", 0.8332, 0.0021, 0.5822], ["C", 0.665, 0.1711, 0.58], ["C", 0.8369, 0.5056, 0.5811], ["C", 0.0011, 0.8379, 0.5823], ["C", 0.9962, 0.3323, 0.58], ["Si", 0.166, 0.667, 0.5399], ["Si", 0.3331, 0.0003, 0.54], ["Si", 0.1666, 0.1662, 0.5402], ["Si", 0.3336, 0.5, 0.54], ["Si", 0.5014, 0.834, 0.5397], ["Si", 0.5005, 0.3349, 0.5404], ["Si", 0.667, 0.6673, 0.5412], ["Si", 0.8333, 0.9999, 0.541], ["Si", 0.6664, 0.1676, 0.5399], ["Si", 0.8338, 0.5014, 0.5405], ["Si", 0.9997, 0.8342, 0.541], ["Si", 0.9988, 0.3329, 0.5398], ["C", 0.1667, 0.5, 0.5262], ["C", 0.3333, 0.8333, 0.5262], ["C", 0.1667, 1.0, 0.5262], ["C", 0.3333, 0.3333, 0.5262], ["C", 0.5, 0.6667, 0.5262], ["C", 0.5, 0.1667, 0.5262], ["C", 0.6667, 0.5, 0.5262], ["C", 0.8333, 0.8333, 0.5262], ["C", 0.6667, 1.0, 0.5262], ["C", 0.8333, 0.3333, 0.5262], ["C", 0.0, 0.6667, 0.5262], ["C", 0.0, 0.1667, 0.5262], ["Si", 0.1667, 0.5, 0.4851], ["Si", 0.3333, 0.8333, 0.4851], ["Si", 0.1667, 1.0, 0.4851], ["Si", 0.3333, 0.3333, 0.4851], ["Si", 0.5, 0.6667, 0.4851], ["Si", 0.5, 0.1667, 0.4851], ["Si", 0.6667, 0.5, 0.4851], ["Si", 0.8333, 0.8333, 0.4851], ["Si", 0.6667, 1.0, 0.4851], ["Si", 0.8333, 0.3333, 0.4851], ["Si", 0.0, 0.6667, 0.4851], ["Si", 0.0, 0.1667, 0.4851], ["C", 0.1667, 0.6667, 0.4714], ["C", 0.3333, 0.0, 0.4714], ["C", 0.1667, 0.1667, 0.4714], ["C", 0.3333, 0.5, 0.4714], ["C", 0.5, 0.8333, 0.4714], ["C", 0.5, 0.3333, 0.4714], ["C", 0.6667, 0.6667, 0.4714], ["C", 0.8333, 0.0, 0.4714], ["C", 0.6667, 0.1667, 0.4714], ["C", 0.8333, 0.5, 0.4714], ["C", 0.0, 0.8333, 0.4714], ["C", 0.0, 0.3333, 0.4714], ["Si", 0.1667, 0.6667, 0.4305], ["Si", 0.3333, 0.0, 0.4305], ["Si", 0.1667, 0.1667, 0.4305], ["Si", 0.3333, 0.5, 0.4305], ["Si", 0.5, 0.8333, 0.4305], ["Si", 0.5, 0.3333, 0.4305], ["Si", 0.6667, 0.6667, 0.4305], ["Si", 0.8333, 0.0, 0.4305], ["Si", 0.6667, 0.1667, 0.4305], ["Si", 0.8333, 0.5, 0.4305], ["Si", 0.0, 0.8333, 0.4305], ["Si", 0.0, 0.3333, 0.4305], ["C", 1.0, 0.5, 0.417], ["C", 0.1667, 0.8333, 0.417], ["C", 0.0, 0.0, 0.417], ["C", 0.1667, 0.3333, 0.417], ["C", 0.3333, 0.6667, 0.417], ["C", 0.3333, 0.1667, 0.417], ["C", 0.5, 0.5, 0.417], ["C", 0.6667, 0.8333, 0.417], ["C", 0.5, 1.0, 0.417], ["C", 0.6667, 0.3333, 0.417], ["C", 0.8333, 0.6667, 0.417], ["C", 0.8333, 0.1667, 0.417], ["Si", 1.0, 0.5, 0.3759], ["Si", 0.1667, 0.8333, 0.3759], ["Si", 0.0, 0.0, 0.3759], ["Si", 0.1667, 0.3333, 0.3759], ["Si", 0.3333, 0.6667, 0.3759], ["Si", 0.3333, 0.1667, 0.3759], ["Si", 0.5, 0.5, 0.3759], ["Si", 0.6667, 0.8333, 0.3759], ["Si", 0.5, 1.0, 0.3759], ["Si", 0.6667, 0.3333, 0.3759], ["Si", 0.8333, 0.6667, 0.3759], ["Si", 0.8333, 0.1667, 0.3759], ["C", 0.1667, 0.6667, 0.3622], ["C", 0.3333, 0.0, 0.3622], ["C", 0.1667, 0.1667, 0.3622], ["C", 0.3333, 0.5, 0.3622], ["C", 0.5, 0.8333, 0.3622], ["C", 0.5, 0.3333, 0.3622], ["C", 0.6667, 0.6667, 0.3622], ["C", 0.8333, 0.0, 0.3622], ["C", 0.6667, 0.1667, 0.3622], ["C", 0.8333, 0.5, 0.3622], ["C", 0.0, 0.8333, 0.3622], ["C", 0.0, 0.3333, 0.3622], ["H", 0.1667, 0.6667, 0.339], ["H", 0.3333, 0.0, 0.339], ["H", 0.1667, 0.1667, 0.339], ["H", 0.3333, 0.5, 0.339], ["H", 0.5, 0.8333, 0.339], ["H", 0.5, 0.3333, 0.339], ["H", 0.6667, 0.6667, 0.339], ["H", 0.8333, 0.0, 0.339], ["H", 0.6667, 0.1667, 0.339], ["H", 0.8333, 0.5, 0.339], ["H", 0.0, 0.8333, 0.339], ["H", 0.0, 0.3333, 0.339], ["Si", 0.0006, 0.5014, 0.999], ["Si", 0.1698, 0.832, 0.0002], ["Si", 0.0022, 0.0025, 0.9977], ["Si", 0.1631, 0.3309, 0.9973], ["Si", 0.3336, 0.6624, 0.0004], ["Si", 0.3361, 0.1659, 0.9996], ["Si", 0.4974, 0.4964, 0.9993], ["Si", 0.6661, 0.8315, 0.9977], ["Si", 0.499, 0.9962, 0.9982], ["Si", 0.6679, 0.3393, 0.9992], ["Si", 0.8347, 0.6669, 0.0005], ["Si", 0.8322, 0.1679, 0.9971], ["C", 0.1669, 0.6653, 0.0142], ["C", 0.3353, 0.9986, 0.0137], ["C", 0.1675, 0.1662, 0.013], ["C", 0.3316, 0.4957, 0.0137], ["C", 0.5015, 0.8331, 0.0134], ["C", 0.501, 0.3335, 0.0143], ["C", 0.6659, 0.6655, 0.0132], ["C", 0.8334, 0.0007, 0.012], ["C", 0.6649, 0.1671, 0.012], ["C", 0.8345, 0.5011, 0.0141], ["C", 0.002, 0.8349, 0.0133], ["C", 0.9978, 0.3327, 0.013], ["Si", 0.1664, 0.666, 0.0544], ["Si", 0.334, 0.9998, 0.0542], ["Si", 0.1665, 0.1667, 0.0536], ["Si", 0.3327, 0.4986, 0.054], ["Si", 0.5007, 0.8337, 0.054], ["Si", 0.5001, 0.3335, 0.0544], ["Si", 0.6662, 0.6666, 0.054], ["Si", 0.8335, 0.0005, 0.0533], ["Si", 0.6663, 0.1667, 0.0534], ["Si", 0.8335, 0.4999, 0.0544], ["Si", 0.0005, 0.8341, 0.0541], ["Si", 0.9996, 0.333, 0.0536], ["C", 0.1667, 0.5, 0.0681], ["C", 0.3333, 0.8333, 0.0681], ["C", 0.1667, 1.0, 0.0681], ["C", 0.3333, 0.3333, 0.0681], ["C", 0.5, 0.6667, 0.0681], ["C", 0.5, 0.1667, 0.0681], ["C", 0.6667, 0.5, 0.0681], ["C", 0.8333, 0.8333, 0.0681], ["C", 0.6667, 1.0, 0.0681], ["C", 0.8333, 0.3333, 0.0681], ["C", 0.0, 0.6667, 0.0681], ["C", 0.0, 0.1667, 0.0681], ["Si", 0.1667, 0.5, 0.1092], ["Si", 0.3333, 0.8333, 0.1092], ["Si", 0.1667, 1.0, 0.1092], ["Si", 0.3333, 0.3333, 0.1092], ["Si", 0.5, 0.6667, 0.1092], ["Si", 0.5, 0.1667, 0.1092], ["Si", 0.6667, 0.5, 0.1092], ["Si", 0.8333, 0.8333, 0.1092], ["Si", 0.6667, 1.0, 0.1092], ["Si", 0.8333, 0.3333, 0.1092], ["Si", 0.0, 0.6667, 0.1092], ["Si", 0.0, 0.1667, 0.1092], ["C", 0.1667, 0.6667, 0.1229], ["C", 0.3333, 0.0, 0.1229], ["C", 0.1667, 0.1667, 0.1229], ["C", 0.3333, 0.5, 0.1229], ["C", 0.5, 0.8333, 0.1229], ["C", 0.5, 0.3333, 0.1229], ["C", 0.6667, 0.6667, 0.1229], ["C", 0.8333, 0.0, 0.1229], ["C", 0.6667, 0.1667, 0.1229], ["C", 0.8333, 0.5, 0.1229], ["C", 0.0, 0.8333, 0.1229], ["C", 0.0, 0.3333, 0.1229], ["Si", 0.1667, 0.6667, 0.1638], ["Si", 0.3333, 0.0, 0.1638], ["Si", 0.1667, 0.1667, 0.1638], ["Si", 0.3333, 0.5, 0.1638], ["Si", 0.5, 0.8333, 0.1638], ["Si", 0.5, 0.3333, 0.1638], ["Si", 0.6667, 0.6667, 0.1638], ["Si", 0.8333, 0.0, 0.1638], ["Si", 0.6667, 0.1667, 0.1638], ["Si", 0.8333, 0.5, 0.1638], ["Si", 0.0, 0.8333, 0.1638], ["Si", 0.0, 0.3333, 0.1638], ["C", 1.0, 0.5, 0.1774], ["C", 0.1667, 0.8333, 0.1774], ["C", 0.0, 0.0, 0.1774], ["C", 0.1667, 0.3333, 0.1774], ["C", 0.3333, 0.6667, 0.1774], ["C", 0.3333, 0.1667, 0.1774], ["C", 0.5, 0.5, 0.1774], ["C", 0.6667, 0.8333, 0.1774], ["C", 0.5, 1.0, 0.1774], ["C", 0.6667, 0.3333, 0.1774], ["C", 0.8333, 0.6667, 0.1774], ["C", 0.8333, 0.1667, 0.1774], ["Si", 1.0, 0.5, 0.2184], ["Si", 0.1667, 0.8333, 0.2184], ["Si", 0.0, 0.0, 0.2184], ["Si", 0.1667, 0.3333, 0.2184], ["Si", 0.3333, 0.6667, 0.2184], ["Si", 0.3333, 0.1667, 0.2184], ["Si", 0.5, 0.5, 0.2184], ["Si", 0.6667, 0.8333, 0.2184], ["Si", 0.5, 1.0, 0.2184], ["Si", 0.6667, 0.3333, 0.2184], ["Si", 0.8333, 0.6667, 0.2184], ["Si", 0.8333, 0.1667, 0.2184], ["C", 0.1667, 0.6667, 0.2321], ["C", 0.3333, 0.0, 0.2321], ["C", 0.1667, 0.1667, 0.2321], ["C", 0.3333, 0.5, 0.2321], ["C", 0.5, 0.8333, 0.2321], ["C", 0.5, 0.3333, 0.2321], ["C", 0.6667, 0.6667, 0.2321], ["C", 0.8333, 0.0, 0.2321], ["C", 0.6667, 0.1667, 0.2321], ["C", 0.8333, 0.5, 0.2321], ["C", 0.0, 0.8333, 0.2321], ["C", 0.0, 0.3333, 0.2321], ["H", 0.1667, 0.6667, 0.2553], ["H", 0.3333, 0.0, 0.2553], ["H", 0.1667, 0.1667, 0.2553], ["H", 0.3333, 0.5, 0.2553], ["H", 0.5, 0.8333, 0.2553], ["H", 0.5, 0.3333, 0.2553], ["H", 0.6667, 0.6667, 0.2553], ["H", 0.8333, 0.0, 0.2553], ["H", 0.6667, 0.1667, 0.2553], ["H", 0.8333, 0.5, 0.2553], ["H", 0.0, 0.8333, 0.2553], ["H", 0.0, 0.3333, 0.2553], ["O", 0.3513, 0.169, 0.965], ["O", 0.2608, 0.1426, 0.7054], ["Tb", 0.1585, 0.3322, 0.848], ["Ge", 0.7956, 0.8605, 0.7888], ["Tb", 0.6426, 0.4949, 0.6606], ["Tb", 0.4564, 0.8392, 0.6629], ["N", 0.3256, 0.5721, 0.855], ["O", 0.1362, 0.4987, 0.7678], ["Tb", 0.8223, 0.7092, 0.8596], ["Ge", 0.0915, 0.1097, 0.7212], ["Tb", 0.0457, 0.6543, 0.6622], ["O", 0.0389, 0.8333, 0.6849], ["O", 0.3345, 0.6607, 0.9661], ["O", 0.9968, 0.3876, 0.8688], ["N", 0.4858, 0.5054, 0.6335], ["O", 0.1608, 0.8164, 0.9029], ["O", 0.2181, 0.5631, 0.9116], ["O", 0.0121, 0.4985, 0.6297], ["N", 0.4745, 0.4983, 0.9038], ["Tb", 0.3711, 0.0021, 0.726], ["Tb", 0.764, 0.2708, 0.8688], ["N", 0.1539, 0.2586, 0.7466], ["N", 0.6768, 0.3557, 0.6316], ["Ge", 0.1072, 0.8151, 0.8269], ["Ge", 0.3194, 0.2019, 0.7942], ["Tb", 0.7704, 0.0658, 0.7217], ["O", 0.5044, 0.9982, 0.6282], ["O", 0.4957, 0.4859, 0.9642], ["O", 0.3998, 0.5626, 0.7203], ["O", 0.8238, 0.1728, 0.9618], ["N", 0.4989, 0.8059, 0.8968], ["O", 0.3501, 0.3169, 0.8241], ["Tb", 0.4849, 0.3537, 0.8704], ["Tb", 0.7153, 0.9205, 0.9213], ["Tb", 0.3158, 0.3082, 0.9351], ["O", 0.1511, 0.3289, 0.6277], ["O", 0.8044, 0.2355, 0.6908], ["N", 0.0902, 0.8155, 0.7879], ["Tb", 0.6309, 0.1798, 0.658], ["Ge", 0.051, 0.3073, 0.7709], ["O", 0.4938, 0.9883, 0.9622], ["O", 0.6639, 0.8258, 0.9629], ["O", 0.1764, 0.83, 0.965], ["O", 0.1722, 0.8358, 0.6307], ["N", 0.8169, 0.7747, 0.9056], ["Tb", 0.2081, 0.0247, 0.6597], ["Tb", 0.5853, 0.1853, 0.9337], ["O", 0.4123, 0.1281, 0.8553], ["O", 0.403, 0.1768, 0.9098], ["Tb", 0.9134, 0.7351, 0.7245], ["O", 0.0832, 0.9598, 0.7429], ["O", 0.728, 0.9607, 0.7679], ["O", 0.2439, 0.6624, 0.6795], ["Tb", 0.3956, 0.3641, 0.7249], ["Tb", 0.1524, 0.6312, 0.8717], ["O", 0.4425, 0.3409, 0.7695], ["Tb", 0.3232, 0.7919, 0.9349], ["O", 0.5919, 0.1159, 0.7406], ["O", 0.9975, 0.5063, 0.964], ["N", 0.9384, 0.0381, 0.6981], ["Tb", 0.2208, 0.0303, 0.8823], ["Tb", 0.2444, 0.713, 0.785], ["Tb", 0.9803, 0.2083, 0.6607], ["O", 0.4284, 0.1046, 0.7952], ["Tb", 0.2999, 0.5, 0.6541], ["O", 0.7435, 0.6693, 0.6943], ["O", 0.0555, 0.9268, 0.8454], ["O", 0.3505, 0.1737, 0.6292], ["Tb", 0.5204, 0.7901, 0.8372], ["Tb", 0.005, 0.3562, 0.9358], ["O", 0.2017, 0.2267, 0.8842], ["O", 0.6604, 0.8407, 0.633], ["O", 0.5965, 0.8758, 0.702], ["O", 0.7406, 0.1431, 0.9053], ["Tb", 0.5259, 0.7551, 0.745], ["O", 0.4524, 0.7387, 0.791], ["N", 0.1525, 0.3233, 0.9611], ["O", 0.7325, 0.7082, 0.762], ["O", 0.9877, 0.6479, 0.844], ["O", 0.0033, 0.9966, 0.9625], ["O", 0.4087, 0.0049, 0.6814], ["O", 0.6705, 0.4795, 0.8413], ["Tb", 0.1725, 0.5307, 0.7186], ["O", 0.3407, 0.6832, 0.6273], ["O", 0.5763, 0.3469, 0.7008], ["N", 0.0104, 0.0213, 0.635], ["O", 0.7298, 0.3919, 0.7746], ["Ge", 0.0696, 0.975, 0.7825], ["O", 0.961, 0.5597, 0.7126], ["Tb", 0.6719, 0.5497, 0.9315], ["Tb", 0.6857, 0.1657, 0.7851], ["Ge", 0.4414, 0.025, 0.8301], ["O", 0.8403, 0.6743, 0.633], ["O", 0.6873, 0.3861, 0.8986], ["Tb", 0.7568, 0.3599, 0.7268], ["O", 0.8386, 0.6674, 0.9651], ["O", 0.6722, 0.359, 0.9639], ["O", 0.3212, 0.7851, 0.741], ["O", 0.1557, 0.3629, 0.6883], ["O", 0.8814, 0.2573, 0.7537], ["O", 0.0228, 0.2561, 0.8069], ["N", 0.7141, 0.7625, 0.8218], ["Ge", 0.3975, 0.6075, 0.8937], ["Tb", 0.6376, 0.5082, 0.7965], ["N", 0.2893, 0.835, 0.8336], ["Tb", 0.0043, 0.8289, 0.9379], ["Tb", 0.8342, 0.8502, 0.6631], ["N", 0.6249, 0.0609, 0.8312], ["O", 0.8104, 0.1685, 0.6299]]}, "structure_after_r2scan": {"lattice_angstrom": [[9.228, 5.328, 0.0], [-9.228, 5.328, 0.0], [0.0, 0.0, 46.109]], "sites_fractional": [["Si", 0.0001, 0.4975, 0.595], ["Si", 0.1692, 0.8349, 0.5951], ["Si", 0.0039, 0.0063, 0.5981], ["Si", 0.1655, 0.3325, 0.5931], ["Si", 0.3343, 0.668, 0.593], ["Si", 0.3392, 0.1704, 0.5947], ["Si", 0.5008, 0.5023, 0.5969], ["Si", 0.6659, 0.8352, 0.5969], ["Si", 0.5, 0.0001, 0.593], ["Si", 0.6703, 0.3401, 0.5946], ["Si", 0.8367, 0.6696, 0.5969], ["Si", 0.8268, 0.1673, 0.5945], ["C", 0.1655, 0.6664, 0.5808], ["C", 0.333, 0.9998, 0.5804], ["C", 0.1684, 0.1671, 0.581], ["C", 0.3328, 0.4996, 0.5804], ["C", 0.5016, 0.8335, 0.5803], ["C", 0.4998, 0.3364, 0.5802], ["C", 0.6683, 0.6685, 0.5826], ["C", 0.8324, 0.0006, 0.5822], ["C", 0.6634, 0.1687, 0.5797], ["C", 0.8366, 0.5045, 0.581], ["C", 0.0008, 0.8359, 0.5825], ["C", 0.9968, 0.3309, 0.5804], ["Si", 0.1663, 0.6669, 0.54], ["Si", 0.333, 0.0001, 0.5398], ["Si", 0.167, 0.1662, 0.5402], ["Si", 0.3341, 0.5, 0.5398], ["Si", 0.5011, 0.8337, 0.5397], ["Si", 0.5007, 0.3346, 0.5398], ["Si", 0.6673, 0.6673, 0.5409], ["Si", 0.8337, 0.0, 0.5408], ["Si", 0.6665, 0.1676, 0.5395], ["Si", 0.8342, 0.5015, 0.5402], ["Si", 0.0001, 0.8342, 0.5409], ["Si", 0.9994, 0.3329, 0.5398], ["C", 0.1667, 0.5, 0.5262], ["C", 0.3333, 0.8333, 0.5262], ["C", 0.1667, 1.0, 0.5262], ["C", 0.3333, 0.3333, 0.5262], ["C", 0.5, 0.6667, 0.5262], ["C", 0.5, 0.1667, 0.5262], ["C", 0.6667, 0.5, 0.5262], ["C", 0.8333, 0.8333, 0.5262], ["C", 0.6667, 1.0, 0.5262], ["C", 0.8333, 0.3333, 0.5262], ["C", 0.0, 0.6667, 0.5262], ["C", 0.0, 0.1667, 0.5262], ["Si", 0.1667, 0.5, 0.4851], ["Si", 0.3333, 0.8333, 0.4851], ["Si", 0.1667, 1.0, 0.4851], ["Si", 0.3333, 0.3333, 0.4851], ["Si", 0.5, 0.6667, 0.4851], ["Si", 0.5, 0.1667, 0.4851], ["Si", 0.6667, 0.5, 0.4851], ["Si", 0.8333, 0.8333, 0.4851], ["Si", 0.6667, 1.0, 0.4851], ["Si", 0.8333, 0.3333, 0.4851], ["Si", 0.0, 0.6667, 0.4851], ["Si", 0.0, 0.1667, 0.4851], ["C", 0.1667, 0.6667, 0.4714], ["C", 0.3333, 0.0, 0.4714], ["C", 0.1667, 0.1667, 0.4714], ["C", 0.3333, 0.5, 0.4714], ["C", 0.5, 0.8333, 0.4714], ["C", 0.5, 0.3333, 0.4714], ["C", 0.6667, 0.6667, 0.4714], ["C", 0.8333, 0.0, 0.4714], ["C", 0.6667, 0.1667, 0.4714], ["C", 0.8333, 0.5, 0.4714], ["C", 0.0, 0.8333, 0.4714], ["C", 0.0, 0.3333, 0.4714], ["Si", 0.1667, 0.6667, 0.4305], ["Si", 0.3333, 0.0, 0.4305], ["Si", 0.1667, 0.1667, 0.4305], ["Si", 0.3333, 0.5, 0.4305], ["Si", 0.5, 0.8333, 0.4305], ["Si", 0.5, 0.3333, 0.4305], ["Si", 0.6667, 0.6667, 0.4305], ["Si", 0.8333, 0.0, 0.4305], ["Si", 0.6667, 0.1667, 0.4305], ["Si", 0.8333, 0.5, 0.4305], ["Si", 0.0, 0.8333, 0.4305], ["Si", 0.0, 0.3333, 0.4305], ["C", 1.0, 0.5, 0.417], ["C", 0.1667, 0.8333, 0.417], ["C", 0.0, 0.0, 0.417], ["C", 0.1667, 0.3333, 0.417], ["C", 0.3333, 0.6667, 0.417], ["C", 0.3333, 0.1667, 0.417], ["C", 0.5, 0.5, 0.417], ["C", 0.6667, 0.8333, 0.417], ["C", 0.5, 1.0, 0.417], ["C", 0.6667, 0.3333, 0.417], ["C", 0.8333, 0.6667, 0.417], ["C", 0.8333, 0.1667, 0.417], ["Si", 1.0, 0.5, 0.3759], ["Si", 0.1667, 0.8333, 0.3759], ["Si", 0.0, 0.0, 0.3759], ["Si", 0.1667, 0.3333, 0.3759], ["Si", 0.3333, 0.6667, 0.3759], ["Si", 0.3333, 0.1667, 0.3759], ["Si", 0.5, 0.5, 0.3759], ["Si", 0.6667, 0.8333, 0.3759], ["Si", 0.5, 1.0, 0.3759], ["Si", 0.6667, 0.3333, 0.3759], ["Si", 0.8333, 0.6667, 0.3759], ["Si", 0.8333, 0.1667, 0.3759], ["C", 0.1667, 0.6667, 0.3622], ["C", 0.3333, 0.0, 0.3622], ["C", 0.1667, 0.1667, 0.3622], ["C", 0.3333, 0.5, 0.3622], ["C", 0.5, 0.8333, 0.3622], ["C", 0.5, 0.3333, 0.3622], ["C", 0.6667, 0.6667, 0.3622], ["C", 0.8333, 0.0, 0.3622], ["C", 0.6667, 0.1667, 0.3622], ["C", 0.8333, 0.5, 0.3622], ["C", 0.0, 0.8333, 0.3622], ["C", 0.0, 0.3333, 0.3622], ["H", 0.1667, 0.6667, 0.339], ["H", 0.3333, 0.0, 0.339], ["H", 0.1667, 0.1667, 0.339], ["H", 0.3333, 0.5, 0.339], ["H", 0.5, 0.8333, 0.339], ["H", 0.5, 0.3333, 0.339], ["H", 0.6667, 0.6667, 0.339], ["H", 0.8333, 0.0, 0.339], ["H", 0.6667, 0.1667, 0.339], ["H", 0.8333, 0.5, 0.339], ["H", 0.0, 0.8333, 0.339], ["H", 0.0, 0.3333, 0.339], ["Si", 0.0007, 0.5005, 0.9985], ["Si", 0.1696, 0.8319, 0.0], ["Si", 0.0016, 0.0031, 0.998], ["Si", 0.1623, 0.3338, 0.9986], ["Si", 0.3331, 0.6623, 0.0006], ["Si", 0.3377, 0.1669, 0.9995], ["Si", 0.4987, 0.4968, 0.9992], ["Si", 0.6666, 0.831, 0.9979], ["Si", 0.4987, 0.9955, 0.9983], ["Si", 0.6684, 0.3387, 0.9992], ["Si", 0.8362, 0.6677, 0.0002], ["Si", 0.8321, 0.167, 0.9976], ["C", 0.1654, 0.6636, 0.014], ["C", 0.3339, 0.9976, 0.0137], ["C", 0.1671, 0.1642, 0.0132], ["C", 0.332, 0.4948, 0.0141], ["C", 0.5003, 0.831, 0.0135], ["C", 0.5006, 0.3323, 0.0143], ["C", 0.6658, 0.6642, 0.0131], ["C", 0.8324, 0.9991, 0.0123], ["C", 0.6638, 0.1656, 0.0121], ["C", 0.8344, 0.5003, 0.0137], ["C", 0.0018, 0.8343, 0.0133], ["C", 0.9958, 0.3315, 0.0135], ["Si", 0.1664, 0.6663, 0.0544], ["Si", 0.3343, 0.0002, 0.0543], ["Si", 0.167, 0.1675, 0.0541], ["Si", 0.3332, 0.4989, 0.0545], ["Si", 0.5008, 0.8337, 0.0541], ["Si", 0.5007, 0.3337, 0.0545], ["Si", 0.6667, 0.6666, 0.054], ["Si", 0.8336, 0.0004, 0.0535], ["Si", 0.6664, 0.1668, 0.0536], ["Si", 0.8341, 0.5003, 0.0543], ["Si", 0.0008, 0.8344, 0.0542], ["Si", 0.9996, 0.3335, 0.0541], ["C", 0.1667, 0.5, 0.0681], ["C", 0.3333, 0.8333, 0.0681], ["C", 0.1667, 1.0, 0.0681], ["C", 0.3333, 0.3333, 0.0681], ["C", 0.5, 0.6667, 0.0681], ["C", 0.5, 0.1667, 0.0681], ["C", 0.6667, 0.5, 0.0681], ["C", 0.8333, 0.8333, 0.0681], ["C", 0.6667, 1.0, 0.0681], ["C", 0.8333, 0.3333, 0.0681], ["C", 0.0, 0.6667, 0.0681], ["C", 0.0, 0.1667, 0.0681], ["Si", 0.1667, 0.5, 0.1092], ["Si", 0.3333, 0.8333, 0.1092], ["Si", 0.1667, 1.0, 0.1092], ["Si", 0.3333, 0.3333, 0.1092], ["Si", 0.5, 0.6667, 0.1092], ["Si", 0.5, 0.1667, 0.1092], ["Si", 0.6667, 0.5, 0.1092], ["Si", 0.8333, 0.8333, 0.1092], ["Si", 0.6667, 1.0, 0.1092], ["Si", 0.8333, 0.3333, 0.1092], ["Si", 0.0, 0.6667, 0.1092], ["Si", 0.0, 0.1667, 0.1092], ["C", 0.1667, 0.6667, 0.1229], ["C", 0.3333, 0.0, 0.1229], ["C", 0.1667, 0.1667, 0.1229], ["C", 0.3333, 0.5, 0.1229], ["C", 0.5, 0.8333, 0.1229], ["C", 0.5, 0.3333, 0.1229], ["C", 0.6667, 0.6667, 0.1229], ["C", 0.8333, 0.0, 0.1229], ["C", 0.6667, 0.1667, 0.1229], ["C", 0.8333, 0.5, 0.1229], ["C", 0.0, 0.8333, 0.1229], ["C", 0.0, 0.3333, 0.1229], ["Si", 0.1667, 0.6667, 0.1638], ["Si", 0.3333, 0.0, 0.1638], ["Si", 0.1667, 0.1667, 0.1638], ["Si", 0.3333, 0.5, 0.1638], ["Si", 0.5, 0.8333, 0.1638], ["Si", 0.5, 0.3333, 0.1638], ["Si", 0.6667, 0.6667, 0.1638], ["Si", 0.8333, 0.0, 0.1638], ["Si", 0.6667, 0.1667, 0.1638], ["Si", 0.8333, 0.5, 0.1638], ["Si", 0.0, 0.8333, 0.1638], ["Si", 0.0, 0.3333, 0.1638], ["C", 1.0, 0.5, 0.1774], ["C", 0.1667, 0.8333, 0.1774], ["C", 0.0, 0.0, 0.1774], ["C", 0.1667, 0.3333, 0.1774], ["C", 0.3333, 0.6667, 0.1774], ["C", 0.3333, 0.1667, 0.1774], ["C", 0.5, 0.5, 0.1774], ["C", 0.6667, 0.8333, 0.1774], ["C", 0.5, 1.0, 0.1774], ["C", 0.6667, 0.3333, 0.1774], ["C", 0.8333, 0.6667, 0.1774], ["C", 0.8333, 0.1667, 0.1774], ["Si", 1.0, 0.5, 0.2184], ["Si", 0.1667, 0.8333, 0.2184], ["Si", 0.0, 0.0, 0.2184], ["Si", 0.1667, 0.3333, 0.2184], ["Si", 0.3333, 0.6667, 0.2184], ["Si", 0.3333, 0.1667, 0.2184], ["Si", 0.5, 0.5, 0.2184], ["Si", 0.6667, 0.8333, 0.2184], ["Si", 0.5, 1.0, 0.2184], ["Si", 0.6667, 0.3333, 0.2184], ["Si", 0.8333, 0.6667, 0.2184], ["Si", 0.8333, 0.1667, 0.2184], ["C", 0.1667, 0.6667, 0.2321], ["C", 0.3333, 0.0, 0.2321], ["C", 0.1667, 0.1667, 0.2321], ["C", 0.3333, 0.5, 0.2321], ["C", 0.5, 0.8333, 0.2321], ["C", 0.5, 0.3333, 0.2321], ["C", 0.6667, 0.6667, 0.2321], ["C", 0.8333, 0.0, 0.2321], ["C", 0.6667, 0.1667, 0.2321], ["C", 0.8333, 0.5, 0.2321], ["C", 0.0, 0.8333, 0.2321], ["C", 0.0, 0.3333, 0.2321], ["H", 0.1667, 0.6667, 0.2553], ["H", 0.3333, 0.0, 0.2553], ["H", 0.1667, 0.1667, 0.2553], ["H", 0.3333, 0.5, 0.2553], ["H", 0.5, 0.8333, 0.2553], ["H", 0.5, 0.3333, 0.2553], ["H", 0.6667, 0.6667, 0.2553], ["H", 0.8333, 0.0, 0.2553], ["H", 0.6667, 0.1667, 0.2553], ["H", 0.8333, 0.5, 0.2553], ["H", 0.0, 0.8333, 0.2553], ["H", 0.0, 0.3333, 0.2553], ["O", 0.3505, 0.1671, 0.9649], ["O", 0.2729, 0.1504, 0.7049], ["Tb", 0.1442, 0.3119, 0.8519], ["Ge", 0.8055, 0.8596, 0.7882], ["Tb", 0.6533, 0.4986, 0.662], ["Tb", 0.4629, 0.8331, 0.662], ["N", 0.3198, 0.5561, 0.8549], ["O", 0.1386, 0.4873, 0.7695], ["Tb", 0.8349, 0.7107, 0.8597], ["Ge", 0.1013, 0.1105, 0.7209], ["Tb", 0.0619, 0.6531, 0.6625], ["O", 0.0472, 0.8281, 0.6856], ["O", 0.3311, 0.651, 0.9663], ["O", 0.9908, 0.3787, 0.8727], ["N", 0.4914, 0.4961, 0.6336], ["O", 0.1638, 0.8187, 0.902], ["O", 0.2177, 0.5548, 0.9124], ["O", 0.9999, 0.4893, 0.6301], ["N", 0.4702, 0.4888, 0.9038], ["Tb", 0.3636, 0.9843, 0.7258], ["Tb", 0.7542, 0.2547, 0.8688], ["N", 0.1625, 0.2537, 0.7475], ["N", 0.6683, 0.3524, 0.6308], ["Ge", 0.1126, 0.808, 0.8262], ["Ge", 0.3198, 0.1898, 0.7987], ["Tb", 0.7746, 0.0557, 0.7214], ["O", 0.5032, 0.9943, 0.6281], ["O", 0.4931, 0.4827, 0.9643], ["O", 0.4048, 0.5434, 0.7196], ["O", 0.8254, 0.1705, 0.9624], ["N", 0.4959, 0.7975, 0.8971], ["O", 0.3128, 0.2469, 0.8343], ["Tb", 0.4974, 0.3531, 0.8707], ["Tb", 0.7137, 0.9139, 0.9209], ["Tb", 0.3086, 0.3015, 0.9342], ["O", 0.1561, 0.3309, 0.6284], ["O", 0.7972, 0.2204, 0.6903], ["N", 0.0959, 0.8074, 0.7872], ["Tb", 0.6201, 0.1733, 0.6584], ["Ge", 0.0557, 0.2961, 0.772], ["O", 0.4914, 0.983, 0.9625], ["O", 0.6638, 0.8227, 0.9631], ["O", 0.1737, 0.8258, 0.9649], ["O", 0.1753, 0.835, 0.6309], ["N", 0.8139, 0.7696, 0.9056], ["Tb", 0.2056, 0.023, 0.6599], ["Tb", 0.5797, 0.1802, 0.9338], ["O", 0.4628, 0.1262, 0.8612], ["O", 0.4004, 0.1788, 0.9101], ["Tb", 0.9258, 0.7319, 0.7251], ["O", 0.1041, 0.9611, 0.742], ["O", 0.732, 0.9541, 0.7678], ["O", 0.2558, 0.6578, 0.6812], ["Tb", 0.4115, 0.3549, 0.73], ["Tb", 0.1543, 0.6251, 0.8718], ["O", 0.4398, 0.3523, 0.7786], ["Tb", 0.3201, 0.7846, 0.9349], ["O", 0.5867, 0.1017, 0.7411], ["O", 0.9976, 0.4966, 0.9634], ["N", 0.9472, 0.0334, 0.6981], ["Tb", 0.2332, 0.0336, 0.8799], ["Tb", 0.2496, 0.702, 0.7859], ["Tb", 0.9762, 0.2029, 0.6595], ["O", 0.4387, 0.1082, 0.799], ["Tb", 0.3057, 0.4907, 0.6571], ["O", 0.7508, 0.6689, 0.6962], ["O", 0.0575, 0.9167, 0.845], ["O", 0.354, 0.1715, 0.6294], ["Tb", 0.5286, 0.7796, 0.8363], ["Tb", 0.9901, 0.343, 0.9331], ["O", 0.1654, 0.1969, 0.8905], ["O", 0.659, 0.8355, 0.6329], ["O", 0.6046, 0.8636, 0.7008], ["O", 0.7443, 0.1406, 0.9067], ["Tb", 0.5315, 0.7425, 0.744], ["O", 0.4592, 0.7267, 0.7907], ["N", 0.1465, 0.321, 0.9622], ["O", 0.7415, 0.7064, 0.7616], ["O", 0.9929, 0.6375, 0.8423], ["O", 0.0065, 0.0027, 0.9627], ["O", 0.4074, 0.9943, 0.6815], ["O", 0.677, 0.4794, 0.8412], ["Tb", 0.1729, 0.5197, 0.7202], ["O", 0.3363, 0.6675, 0.6281], ["O", 0.5843, 0.3409, 0.7009], ["N", 0.0103, 0.0182, 0.6351], ["O", 0.7331, 0.3834, 0.773], ["Ge", 0.0796, 0.9692, 0.7815], ["O", 0.9694, 0.5531, 0.7124], ["Tb", 0.6721, 0.5462, 0.932], ["Tb", 0.6901, 0.1544, 0.7846], ["Ge", 0.4553, 0.018, 0.832], ["O", 0.8404, 0.6722, 0.6333], ["O", 0.6891, 0.3801, 0.8993], ["Tb", 0.7657, 0.3515, 0.726], ["O", 0.8444, 0.6708, 0.9649], ["O", 0.6714, 0.3561, 0.9639], ["O", 0.3252, 0.7696, 0.7414], ["O", 0.1408, 0.3561, 0.6886], ["O", 0.8884, 0.2491, 0.7536], ["O", 0.0243, 0.2454, 0.8082], ["N", 0.7287, 0.7632, 0.8215], ["Ge", 0.3962, 0.5999, 0.8933], ["Tb", 0.6633, 0.5147, 0.7959], ["N", 0.295, 0.8342, 0.8348], ["Tb", 0.0076, 0.8363, 0.9368], ["Tb", 0.8327, 0.8462, 0.6633], ["N", 0.6336, 0.0418, 0.8299], ["O", 0.8034, 0.1669, 0.6296]]}, "definitions": "The barrier for holes is the channel's valence edge less the insulator's, and that for electrons is the insulator's conduction edge less the channel's. By our own rule, the glass's valence edge passes over one filled level for every 20 anions, which in oxides usually puts it 0.2 to 0.7 eV under the highest, and with nitrogen can put it further. Its conduction edge passes over up to as many empty levels that are spread over fewer than ten atoms.", "notes_on_the_results": {"why_null": "Most of this design's stacks have no gap, so charge can cross their interfaces and pin the line-up. The mean barriers are left null, as are those of each stack with no gap."}, "run_times": ["r²SCAN and HSE06 on the channel's crystal in our DFT code (8 atoms): 8 s on 16 vCPUs (Intel Xeon).", "melt, quench and vibrations of the glass with PET-MAD, 6 runs (98 atoms): 999 to 2,184 s each on 4 vCPUs (AMD EPYC, Intel Xeon).", "r²SCAN relaxation of the glass in our DFT code, 6 runs (98 atoms): 214 to 774 s each on 16 vCPUs (AMD EPYC, Intel Xeon).", "levels of the glass in our DFT code, once with HSE06 and twice with dielectric-dependent PBE0, 6 runs (98 atoms): 334 to 624 s each on 16 vCPUs (Intel Xeon).", "melt and quench of the insulator on the channel with PET-MAD, 10 runs (277 atoms): 549 to 6,176 s each on 16 vCPUs (AMD EPYC, Intel Xeon).", "r²SCAN relaxation of the stack in our DFT code, 10 runs (373 atoms): 424 to 878 s each on 16 vCPUs (AMD EPYC, Intel Xeon)."]}